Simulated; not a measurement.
{"material": "amorphous Al₆₅Si₃₅ oxynitride with 48% N", "nominal_atomic_percent": {"Al": 27.65, "N": 27.58, "O": 29.88, "Si": 14.89}, "how_its_cells_were_made": "The learned potential PET-MAD-S 1.6 cooled 6 melts of about 101 atoms (starting temperature 3800 to 4200 K) at 83 to 91 K/ps, with its pressure corrected to DFT's, to 45% of their starting temperature, and then to 300 K in a few ps. VASP, in r²SCAN+rVV10 without spin, then relaxed each glass's atoms and volume at 0 K. Springs kept the hot anions from pairing. So fast a quench leaves more disorder than a real glass has, and the composition may really crystallise or unmix.", "cell": "Number 6 of 6. One cell's values scatter about the glass's.", "atoms_in_the_cell": {"Al": 28, "N": 28, "O": 30, "Si": 15}, "structure": {"method": "A learned potential's quench, last relaxed in r²SCAN+rVV10 by our DFT code.", "cubic_cell_side_angstrom": 10.404, "positions_angstrom": {"Al": [[10.11, 3.42, 3.44], [7.11, 5.22, 7.33], [4.34, 0.38, 2.07], [3.84, 7.74, 3.06], [2.24, 7.68, 6.61], [8.55, 5.69, 4.21], [2.85, 3.39, 4.93], [9.82, 0.2, 0.29], [3.26, 3.57, 9.83], [0.52, 3.42, 0.31], [5.2, 6.35, 0.46], [1.28, 9.56, 2.86], [6.03, 3.82, 9.96], [7.28, 4.07, 1.97], [6.69, 7.82, 8.47], [6.91, 1.0, 1.33], [0.31, 7.25, 0.99], [6.61, 0.02, 6.52], [0.94, 6.58, 3.69], [0.7, 1.1, 5.13], [4.49, 5.79, 7.85], [8.4, 2.85, 9.77], [1.06, 10.4, 8.2], [2.24, 2.22, 2.32], [8.42, 5.95, 10.22], [1.31, 5.5, 8.58], [5.47, 5.66, 3.34], [5.53, 1.09, 9.06]], "N": [[1.13, 5.89, 2.05], [1.57, 3.62, 8.98], [3.14, 8.73, 10.3], [7.08, 2.77, 0.72], [9.81, 3.31, 7.02], [5.72, 7.83, 10.01], [5.32, 0.29, 0.45], [4.56, 2.67, 5.11], [1.08, 6.79, 9.83], [8.09, 6.6, 8.49], [5.96, 3.97, 3.19], [2.54, 3.72, 1.08], [8.23, 5.71, 5.98], [6.26, 1.01, 3.19], [2.45, 0.36, 1.93], [1.21, 1.22, 6.92], [8.87, 7.15, 1.09], [0.34, 9.88, 4.41], [0.56, 9.23, 1.08], [6.11, 9.23, 5.3], [9.52, 7.36, 3.76], [8.38, 0.78, 6.59], [0.19, 5.96, 7.24], [2.86, 6.54, 7.99], [5.71, 6.95, 7.12], [4.76, 9.21, 2.86], [4.16, 6.17, 1.97], [1.82, 3.94, 6.34]], "O": [[5.71, 1.49, 7.2], [7.17, 6.42, 3.16], [1.67, 8.76, 7.94], [7.3, 9.4, 7.94], [6.74, 5.32, 0.59], [4.85, 9.94, 8.5], [0.45, 2.72, 2.04], [5.35, 4.36, 7.07], [1.09, 7.41, 5.31], [3.62, 8.43, 5.96], [4.81, 6.87, 4.46], [8.35, 0.14, 1.08], [9.4, 4.41, 10.31], [1.8, 2.15, 4.13], [8.7, 4.33, 2.98], [1.73, 0.56, 9.7], [7.27, 3.95, 8.68], [4.05, 2.11, 2.58], [0.08, 4.9, 4.55], [7.52, 1.26, 9.08], [2.13, 8.03, 3.17], [7.49, 8.99, 2.97], [9.76, 10.1, 8.87], [7.25, 3.09, 5.86], [4.71, 2.65, 9.43], [9.34, 8.26, 6.44], [2.84, 4.66, 3.69], [4.58, 5.08, 9.61], [9.6, 2.2, 4.67], [9.93, 1.97, 10.14]], "Si": [[5.32, 2.47, 3.57], [4.8, 9.25, 10.0], [0.24, 4.65, 6.2], [2.28, 7.72, 9.18], [8.24, 7.63, 2.55], [2.65, 5.13, 2.1], [2.04, 9.93, 0.5], [8.39, 0.2, 8.16], [8.71, 2.36, 6.1], [5.13, 7.89, 5.78], [5.66, 2.89, 6.33], [10.13, 8.43, 5.01], [6.17, 9.7, 3.64], [9.1, 6.72, 7.08], [1.1, 2.82, 7.45]]}}, "density": {"method": "The volume that VASP's r²SCAN+rVV10 gave after the learned potential's quench.", "known_error": "It was 4% from the measured density (root mean square) in 45 oxide glasses and dense films.", "g_per_cm3": 3.02}, "thermal_conductivity": {"method": "Calculated by the harmonic theory of Allen and Feldman, in r²SCAN+rVV10 without spin, by our plane-wave PAW DFT code. That relaxed the cell's atoms again at its volume, to 0.003 eV/Å, and found its force constants by perturbation theory, at 500 eV and Γ. They were interpolated to 4×4×4 wavevectors, with the long-ranged forces of the Born charges. A mode's diffusivity sums its couplings to the others by the heat flux, and we gave that sum's delta function a Gaussian's standard deviation of 1.6 meV, which is four spacings of the lower half of the modes. The modes have Bose–Einstein statistics, and the structure is frozen at every temperature. Anharmonicity, the long free paths of sound waves, any electrons' heat and a film's interfaces are left out.", "known_error": "It usually reads low, and it failed its check on films. For about 55 bulk oxide glasses at room temperature, it gave a median 0.8 of the measured value, and 0.65 to 1.1 for eight in ten. About a quarter of those were measured as diffusivities, which we multiplied by our own heat capacities. For 19 oxide and nitride films the median was 0.8 too, but that range was 0.5 to 1.6, and it predicted the changes between one laboratory's films no better than assuming none. In–Zn and In–Ga–Zn oxides read 0.45 to 0.75, and no oxide of Hf or Zr could be checked. Other temperatures are nearly unchecked, and the cold values can be much lower still, as Si₃N₄'s was at 100 K.", "cautions": ["Some of these results are doubtful; see the notes after them."], "at_300_k_w_per_m_k": 1.36, "along_x_y_and_z_at_300_k_w_per_m_k": [1.34, 1.36, 1.39], "by_temperature_w_per_m_k": {"100 K": 0.509, "150 K": 0.815, "200 K": 1.05, "250 K": 1.23, "300 K": 1.36, "400 K": 1.54, "500 K": 1.64, "600 K": 1.71}, "notes_on_the_results": {"cautions": ["In this cell, halving or doubling the Gaussian changes the value at 100 K by 13%."]}}, "dielectric_response": {"method": "Perturbation theory in r²SCAN+rVV10 by our DFT code, on a shifted 2×2×2 mesh, with the ions' part from the harmonic modes at Γ. One soft mode can dominate that part in a cell.", "known_error": "These weren't themselves checked against measurements. In 356 oxide cells both constants were a median 2% above those of a method in VASP, whose static constant erred by about 25% against measured oxides. That one was 1.6 to 1.8 times too high for five of nine films with much La or Zr, and only 0.4 to 0.6 of the four highest measured constants, those of Nb₂O₅, SrTa₂O₆, LaLuO₃ and a bismuth borate.", "electronic_dielectric_constant": 3.37, "static_dielectric_constant": 8.38, "mean_born_charges_e": {"Al": 2.75, "N": -2.28, "O": -1.99, "Si": 3.08}}, "run_times": ["r²SCAN+rVV10 relaxation, perturbation theory with a field and Allen–Feldman sums in our DFT code (101 atoms): 400 s on 16 vCPUs (AMD EPYC)."]}